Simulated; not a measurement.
{"formula": "NaLiTa2Se4", "space_group": "P-3m1", "property": "effective masses", "method": {"name": "r²SCAN without spin–orbit coupling or phonons, as the bare bands' conductivity masses, averaged over each edge's carriers at 300 K", "program": "The DFT code and BoltzTraP2 26.3.1", "known_error": "In our tests against HSE06 with spin–orbit coupling, r²SCAN's mean masses were 8% off for the electrons of 12 semiconductors and 13% off for the holes of nine, which were mostly too light."}, "notes": ["A carrier's mass is the harmonic mean over directions.", "The distance to the next band is the least at one k-point, among the states within 0.1 eV of the edge.", "Spin–orbit coupling on its heavy atoms can change the masses markedly.", "Coordinates of k are in the reciprocal axes of the conventional cell."], "structure": {"cell": {"a": 3.52, "c": 14.232}, "sites": [["Na", "1a", 0, 0, 0], ["Li", "1b", 0, 0, 0.5], ["Ta", "2c", 0, 0, 0.2623], ["Se", "2d", "1/3", "2/3", 0.1466], ["Se", "2d", "1/3", "2/3", 0.3784]], "relaxed_in": "r²SCAN", "starting_structure": "a calculated one from the Open Quantum Materials Database"}, "values": {"electron_mass_mₑ": 0.55, "electron_masses_by_direction_mₑ": {"in the ab plane": 0.7, "along c": 0.39}, "electron_density_of_states_mass_mₑ": 1.8, "effective_density_of_conduction_states_at_300_K_per_cm3": 6.3e+19, "conduction_bottom_at": "near k = (0.17, 0.17, 0)", "distance_to_the_next_conduction_band_eV": 0.65, "hole_mass_mₑ": 0.69, "hole_masses_by_direction_mₑ": {"in the ab plane": 0.75, "along c": 0.59}, "hole_density_of_states_mass_mₑ": 0.68, "effective_density_of_valence_states_at_300_K_per_cm3": 1.4e+19, "valence_top_at": "Γ", "distance_to_the_next_valence_band_eV": 0.61}, "ground_state": {"method": "r²SCAN", "program": "dft", "energy_above_hull_meV_per_atom": 1, "magnetic_order": "none"}, "notes_on_the_results": {"notes": ["The remaining notes are on the crystal's structure and ground state.", "At its size, the gap in r²SCAN is typically 20 to 40% too narrow, by our tests, and can be under half the real one."]}, "run_times": {"this_property": ["r²SCAN single point with band energies, 2 runs (8 atoms, 225 k-points): 6 s (bands at 1 k-point) and 9 s (bands at 50 k-points) on 4 vCPUs.", "r²SCAN single point with band energies, 4 runs (8 atoms, 225 k-points): from 7 s (bands at 210 k-points) to 12 s (bands at 320 k-points) on 16 vCPUs (AMD EPYC), summing to 37 s.", "BoltzTraP2, band interpolation and Boltzmann transport (8 atoms, 4 bands, 479 irreducible k-points): 6 s on 4 vCPUs (Intel Xeon).", "Together these used 11 vCPU-minutes."]}}